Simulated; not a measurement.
{"material": "amorphous Si₀.₉Hf₀.₁O₂ on monolayer MoTe₂", "family": "amorphous insulators on monolayer channels", "design": {"channel": "MoTe2", "host": "Si", "guest": "Hf", "share": 0.1, "nitrogen": 0}, "what": "one cell of amorphous Si₀.₉Hf₀.₁O₂", "formula": "Hf4O76Si34", "method": "Quenched from the melt with the learned potential PET-MAD, which also gave the vibrations, and relaxed with its cell in r²SCAN (our DFT code). The gap with vibrations is from one snapshot, so its difference from the gap at rest is noisy. A gap is at Γ. It passes over one filled level for every 20 anions, and up to as many empty ones that are spread over fewer than ten atoms. The optical permittivity is from r²SCAN in VASP.", "check_against_measurements": {"summary": "This method failed its check, against 20 barriers for holes by photoemission on MoS₂ and WS₂ of one or more layers. A change of insulator was 1.31 eV off (root mean square), where 0.5 was allowed and predicting no change gives 1.28. The values were 1.0 eV off, and the worst, one each of TiO₂ and ZnO, 2.5 eV. Three changes of channel on silica were 0.95 eV off, against 0.57. Six conduction edges by internal photoemission were from 0.4 eV too low to 1.4 eV too high. These figures are from before hydrogen was tethered to the anions in the melt. The channel's gap, which the barrier for electrons subtracts, is unchecked, as are the density, the permittivity and the bonds.", "properties": {}}, "caveats": ["By our own rule, a cell is partly crystallised if its cations' strongest Bragg peak is over half a perfect crystal's. Glassy ones have 0.15 to 0.4 of it, and some lie between.", "The hybrid's gaps of these glasses can miss those of real films by about 2 eV either way. Silica's is 9.9 eV against a measured 8.9 (Afanas'ev and Stesmans, 2000)."], "quench_ps": 13.8, "partly_crystallised": false, "density_g_cm3": 2.766, "optical_permittivity_zz": 2.232, "gap_ev": {"r2scan": 6.096, "hse06": 7.259, "dielectric_dependent_pbe0": 10.09, "dielectric_dependent_pbe0_with_vibrations": 9.027}, "cations": {"Hf": {"anions_around": 5.25, "median_bond_angstrom": 1.99}, "Si": {"anions_around": 4.0, "median_bond_angstrom": 1.622}}, "largest_force_left_ev_angstrom": 0.049, "structure_from_learned_potential": {"lattice_angstrom": [[11.946, 0.0, 0.0], [0.0, 11.946, 0.0], [0.0, 0.0, 11.946]], "sites_fractional": [["O", 0.477, 0.8735, 0.4598], ["O", 0.218, 0.6583, 0.9943], ["O", 0.1387, 0.3243, 0.6796], ["Si", 0.2259, 0.3001, 0.5759], ["O", 0.3724, 0.2392, 0.2358], ["Si", 0.3435, 0.9169, 0.8124], ["Si", 0.8003, 0.1672, 0.06], ["O", 0.9833, 0.3612, 0.4816], ["O", 0.7261, 0.0666, 0.1096], ["O", 0.426, 0.1889, 0.0253], ["O", 0.5763, 0.3265, 0.5958], ["O", 0.9263, 0.276, 0.6803], ["O", 0.2768, 0.2499, 0.8794], ["O", 0.065, 0.1218, 0.6417], ["O", 0.1645, 0.2343, 0.4749], ["Si", 0.8981, 0.5254, 0.1773], ["Si", 0.5323, 0.3809, 0.4704], ["Si", 0.1915, 0.8942, 0.5901], ["O", 0.0573, 0.9205, 0.6003], ["Si", 0.4014, 0.2922, 0.1134], ["O", 0.9681, 0.451, 0.0853], ["Si", 0.1477, 0.6425, 0.5895], ["Si", 0.9556, 0.0897, 0.8854], ["Si", 0.7659, 0.6987, 0.8594], ["O", 0.3488, 0.7391, 0.2336], ["O", 0.5824, 0.1932, 0.2667], ["O", 0.2556, 0.915, 0.7089], ["O", 0.4663, 0.4882, 0.5216], ["Si", 0.5376, 0.7635, 0.7504], ["O", 0.2895, 0.3558, 0.0709], ["O", 0.921, 0.864, 0.0887], ["O", 0.327, 0.2346, 0.632], ["Hf", 0.3648, 0.6215, 0.9225], ["O", 0.0474, 0.0146, 0.1964], ["O", 0.4795, 0.1847, 0.8083], ["O", 0.8382, 0.1403, 0.931], ["Si", 0.336, 0.5263, 0.5265], ["O", 0.0857, 0.7863, 0.8664], ["Si", 0.9005, 0.3693, 0.5851], ["O", 0.2694, 0.4104, 0.5136], ["O", 0.723, 0.3543, 0.7566], ["Hf", 0.4773, 0.1845, 0.6471], ["O", 0.6809, 0.151, 0.6489], ["O", 0.0074, 0.5861, 0.9033], ["O", 0.9157, 0.6493, 0.1266], ["Si", 0.2957, 0.6274, 0.2949], ["Si", 0.451, 0.6588, 0.1809], ["Si", 0.0332, 0.9393, 0.0845], ["Hf", 0.652, 0.3652, 0.203], ["O", 0.7795, 0.3269, 0.5396], ["O", 0.0638, 0.6473, 0.6953], ["O", 0.8777, 0.4798, 0.6638], ["Si", 0.6506, 0.7862, 0.2847], ["O", 0.4501, 0.0397, 0.5866], ["Si", 0.9601, 0.1117, 0.2386], ["Si", 0.0726, 0.2967, 0.3976], ["O", 0.6657, 0.7718, 0.4204], ["O", 0.6679, 0.929, 0.5827], ["O", 0.0879, 0.578, 0.4835], ["O", 0.3267, 0.4669, 0.8877], ["O", 0.4601, 0.6641, 0.7959], ["O", 0.5681, 0.6892, 0.2386], ["O", 0.4693, 0.8806, 0.7762], ["O", 0.7705, 0.4832, 0.1917], ["Si", 0.7283, 0.0483, 0.5572], ["Si", 0.4579, 0.1889, 0.3268], ["O", 0.3014, 0.8211, 0.9026], ["O", 0.9008, 0.4043, 0.8787], ["O", 0.5574, 0.7469, 0.6171], ["O", 0.0202, 0.2034, 0.3187], ["O", 0.6141, 0.4036, 0.3696], ["Si", 0.8402, 0.7574, 0.1045], ["O", 0.1438, 0.8621, 0.0656], ["Si", 0.0808, 0.5326, 0.3532], ["O", 0.4649, 0.6497, 0.0482], ["Si", 0.0481, 0.2316, 0.7188], ["O", 0.1253, 0.4045, 0.3352], ["O", 0.9343, 0.01, 0.7761], ["Si", 0.3809, 0.1639, 0.8995], ["O", 0.7307, 0.2796, 0.0867], ["O", 0.2667, 0.5833, 0.6297], ["O", 0.4174, 0.0671, 0.3688], ["O", 0.8555, 0.0558, 0.301], ["O", 0.8831, 0.7334, 0.7981], ["Si", 0.0098, 0.687, 0.8134], ["O", 0.3405, 0.0355, 0.8772], ["O", 0.0236, 0.0198, 0.9768], ["Si", 0.2498, 0.369, 0.941], ["O", 0.0381, 0.1921, 0.8467], ["Si", 0.7013, 0.2877, 0.6416], ["O", 0.3195, 0.6154, 0.427], ["O", 0.1635, 0.6101, 0.2771], ["O", 0.1184, 0.398, 0.9338], ["O", 0.1868, 0.7655, 0.552], ["O", 0.3881, 0.5454, 0.232], ["Si", 0.1812, 0.7833, 0.9632], ["Si", 0.8149, 0.4532, 0.7862], ["Si", 0.3989, 0.9829, 0.4746], ["Si", 0.0004, 0.4602, 0.9541], ["O", 0.5094, 0.3741, 0.1232], ["Hf", 0.6914, 0.0535, 0.2719], ["O", 0.956, 0.5322, 0.3016], ["O", 0.6828, 0.0909, 0.4405], ["O", 0.2665, 0.9577, 0.4949], ["O", 0.66, 0.7646, 0.8084], ["O", 0.7661, 0.7738, 0.216], ["O", 0.7529, 0.5637, 0.8342], ["O", 0.8628, 0.0363, 0.5734], ["Si", 0.5935, 0.8323, 0.5188], ["O", 0.7689, 0.7321, 0.991], ["O", 0.9188, 0.1791, 0.1283], ["Si", 0.9763, 0.0187, 0.6467], ["O", 0.6095, 0.9127, 0.2644], ["O", 0.4575, 0.2681, 0.4406]]}, "structure_after_r2scan": {"lattice_angstrom": [[11.848, -0.037, 0.061], [-0.037, 12.423, -0.418], [0.061, -0.418, 11.779]], "sites_fractional": [["O", 0.4705, 0.8881, 0.4629], ["O", 0.2274, 0.6709, 0.9762], ["O", 0.1454, 0.3114, 0.6925], ["Si", 0.2366, 0.3078, 0.5878], ["O", 0.363, 0.2376, 0.2372], ["Si", 0.3391, 0.9212, 0.8013], ["Si", 0.8073, 0.1612, 0.0681], ["O", 0.0012, 0.3526, 0.4968], ["O", 0.7311, 0.0644, 0.1106], ["O", 0.4145, 0.1827, 0.0262], ["O", 0.5819, 0.322, 0.594], ["O", 0.9324, 0.2756, 0.6945], ["O", 0.2769, 0.2514, 0.8773], ["O", 0.0604, 0.1192, 0.6335], ["O", 0.1869, 0.2375, 0.4778], ["Si", 0.894, 0.5299, 0.1813], ["Si", 0.5306, 0.3757, 0.4775], ["Si", 0.1855, 0.8891, 0.5752], ["O", 0.0521, 0.9203, 0.5869], ["Si", 0.3956, 0.2874, 0.1163], ["O", 0.9727, 0.4676, 0.0838], ["Si", 0.1485, 0.6467, 0.5819], ["Si", 0.9621, 0.0831, 0.887], ["Si", 0.7589, 0.6946, 0.8593], ["O", 0.3455, 0.7241, 0.2389], ["O", 0.5749, 0.1886, 0.2686], ["O", 0.2537, 0.9089, 0.6942], ["O", 0.4655, 0.4806, 0.5352], ["Si", 0.5341, 0.7665, 0.745], ["O", 0.2902, 0.3567, 0.0736], ["O", 0.9271, 0.8508, 0.0766], ["O", 0.3496, 0.2697, 0.6436], ["Hf", 0.3688, 0.6144, 0.9103], ["O", 0.0372, 0.0068, 0.2009], ["O", 0.4828, 0.1842, 0.8122], ["O", 0.8457, 0.1369, 0.9357], ["Si", 0.3372, 0.5261, 0.5324], ["O", 0.0818, 0.7838, 0.8661], ["Si", 0.911, 0.3587, 0.5966], ["O", 0.2581, 0.4211, 0.5341], ["O", 0.721, 0.3582, 0.7596], ["Hf", 0.483, 0.1865, 0.6504], ["O", 0.681, 0.1573, 0.6561], ["O", 0.0139, 0.5862, 0.8965], ["O", 0.8995, 0.6525, 0.1445], ["Si", 0.3066, 0.6088, 0.2896], ["Si", 0.4556, 0.6621, 0.1744], ["Si", 0.032, 0.9345, 0.0818], ["Hf", 0.6528, 0.364, 0.2081], ["O", 0.7926, 0.3118, 0.5431], ["O", 0.061, 0.6494, 0.6873], ["O", 0.8822, 0.4716, 0.6702], ["Si", 0.6462, 0.8068, 0.2803], ["O", 0.4204, 0.055, 0.5878], ["Si", 0.9597, 0.1088, 0.2479], ["Si", 0.0874, 0.2892, 0.4048], ["O", 0.6631, 0.7967, 0.4164], ["O", 0.6549, 0.9435, 0.5946], ["O", 0.096, 0.571, 0.4768], ["O", 0.3319, 0.4614, 0.8902], ["O", 0.4551, 0.6693, 0.7835], ["O", 0.5712, 0.7065, 0.229], ["O", 0.4677, 0.8815, 0.7723], ["O", 0.7672, 0.4822, 0.1932], ["Si", 0.722, 0.0516, 0.5619], ["Si", 0.4477, 0.1878, 0.326], ["O", 0.2959, 0.8412, 0.8956], ["O", 0.8969, 0.414, 0.8841], ["O", 0.5564, 0.7571, 0.6083], ["O", 0.0318, 0.1914, 0.3312], ["O", 0.6173, 0.3965, 0.3781], ["Si", 0.8383, 0.7585, 0.1064], ["O", 0.1474, 0.8653, 0.0658], ["Si", 0.0877, 0.5163, 0.3468], ["O", 0.4654, 0.6542, 0.0385], ["Si", 0.0521, 0.2229, 0.7241], ["O", 0.1263, 0.39, 0.3336], ["O", 0.9379, 0.0073, 0.7711], ["Si", 0.3759, 0.1639, 0.8953], ["O", 0.7388, 0.2707, 0.1011], ["O", 0.2715, 0.6041, 0.6284], ["O", 0.4067, 0.0712, 0.3664], ["O", 0.848, 0.069, 0.3104], ["O", 0.8792, 0.723, 0.8002], ["Si", 0.0084, 0.6836, 0.8116], ["O", 0.3326, 0.0428, 0.8588], ["O", 0.0226, 0.0119, 0.9771], ["Si", 0.2523, 0.3693, 0.9422], ["O", 0.0463, 0.1804, 0.8501], ["Si", 0.7051, 0.2869, 0.6422], ["O", 0.3305, 0.5936, 0.4214], ["O", 0.1767, 0.578, 0.2663], ["O", 0.1212, 0.4032, 0.9317], ["O", 0.1779, 0.7626, 0.5363], ["O", 0.4103, 0.545, 0.2183], ["Si", 0.1855, 0.7908, 0.9551], ["Si", 0.8122, 0.4557, 0.7907], ["Si", 0.3863, 0.9904, 0.4691], ["Si", 0.0045, 0.4691, 0.951], ["O", 0.5101, 0.3594, 0.128], ["Hf", 0.6838, 0.0592, 0.2727], ["O", 0.9604, 0.5257, 0.3017], ["O", 0.6693, 0.0885, 0.448], ["O", 0.2557, 0.9509, 0.479], ["O", 0.6558, 0.7589, 0.807], ["O", 0.7662, 0.8029, 0.2156], ["O", 0.7445, 0.5635, 0.8341], ["O", 0.8569, 0.0352, 0.5713], ["Si", 0.5859, 0.8478, 0.5206], ["O", 0.7626, 0.7265, 0.9947], ["O", 0.9254, 0.1738, 0.1388], ["Si", 0.9739, 0.0175, 0.639], ["O", 0.5974, 0.9244, 0.2612], ["O", 0.4499, 0.2718, 0.44]]}, "run_times": ["r²SCAN and HSE06 on the channel in our DFT code, 2 runs (3 to 12 atoms): 17 to 235 s each on 16 vCPUs (AMD EPYC, Intel Xeon).", "melt, quench and vibrations of the glass with PET-MAD, 6 runs (114 atoms): 2,569 to 2,647 s each on 4 vCPUs (AMD EPYC).", "r²SCAN relaxation of the glass in our DFT code, 6 runs (114 atoms): 123 to 323 s each on 16 vCPUs (AMD EPYC, Intel Xeon).", "levels of the glass in our DFT code, once with HSE06 and twice with dielectric-dependent PBE0, 6 runs (114 atoms): 223 to 369 s each on 16 vCPUs (AMD EPYC, Intel Xeon).", "melt and quench of the film with PET-MAD, 16 runs (168 atoms): 1,228 to 3,355 s each on 4 vCPUs (AMD EPYC, Intel Xeon).", "relaxation of the sheet on the film with PET-MAD and D3, 16 runs (204 atoms): 530 to 1,029 s each on 4 vCPUs (AMD EPYC, Intel Xeon).", "r²SCAN+rVV10 relaxation of the stack in our DFT code, 16 runs (204 atoms): 97 to 325 s each on 16 vCPUs (AMD EPYC, Intel Xeon)."]}